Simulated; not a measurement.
{"material": "Cu₃Au(111) on C(110) (diamond structure)", "family": "metal films on covalent crystals", "design": {"metal": "Cu3Au(111)", "substrate": "diamond(110)"}, "interface": "Cu₃Au(111) on C(110) (diamond structure)", "metal_structure": "L1₂", "model": "A clean film on a clean face, at 0 K. It is strained to a common cell with at least six of its atoms to a layer, and never to a smaller one or a multiple of that, even where the two lattices match, so it usually meets the face at many different sites. The work of adhesion is the work to part them, or twice the metal's surface energy if that is less. The contact angle follows from it by the Young–Dupré equation.", "method": "r²SCAN+rVV10 with PAW at 450 eV, in the DFT code. The learned potential PET-MAD searched for the face's reconstruction and the film's placing, and DFT relaxed the lowest that it found, with the ceramic's lower half held and the film's outer layers rigid. There is no dipole correction. The metal's surface energy is for the film's own strain, by r²SCAN+rVV10, with its own PAW datasets and a smooth cutoff centred on 450 eV. The crystal was strained in the plane as the film is, and its planes' spacing was relaxed. A slab of eight such planes, with one cell in the plane and so no room to reconstruct, was relaxed along its normal, and counted from that crystal. Left free, its planes had moved sideways by under 0.5 Å. With no strain that method gives 1.63 J/m², against 1.63 at 450 eV in the DFT code. Each material's crystal, the ceramic's surface energy and an insulator's band edges were calculated once beforehand, and aren't among this design's timed runs. The crystals and edges are from the DFT code, and a surface energy whose method isn't given above is from the DFT code.", "check_against_measurements": {"summary": "This method failed its check. The work of adhesion was compared with published wetting, mostly read at second hand. Nearly all is of liquid drops, whose works were divided by 0.78, the median ratio of the liquids' measured tensions to the calculated surface energies. On 27 pairs, changes were 0.65 J/m² off, where 0.45 was allowed and predicting none gives 0.61, and the values were 0.7 J/m² too high on average, perhaps because the measured faces were oxidised. Changes of metal on one crystal were 0.44 off, against 0.70, and changes of crystal 0.92, against 0.36. The angle was not scored, and the height and the barrier are unchecked. Only six of the listed crystals were compared, and no film of Sb, Bi or a compound.", "properties": {}}, "warnings": ["The film is perfectly ordered, and none of its elements is let gather at a face. Its contact angle is only formal."], "caution": "Some of these results are doubtful; see the notes after them.", "work_of_adhesion_J_per_m2": 2.69, "work_to_part_J_per_m2": 2.69, "work_to_part_before_sides_relax_J_per_m2": 3.47, "work_to_part_by_PET_MAD_J_per_m2": 2.08, "given_back_as_sides_relax_J_per_m2": {"film": 0.19, "ceramic": 0.6}, "contact_angle_degrees": 45, "metal_surface_energy_J_per_m2": 1.57, "ceramic_surface_energy_mean_of_both_faces_J_per_m2": 5.98, "first_layer_above_highest_ceramic_atom_angstrom": 1.9, "first_layer_to_nearest_ceramic_atom": {"Au–C": {"least_angstrom": 2.23, "mean_angstrom": 2.24, "film_atoms": 4, "film_atoms_near_the_least": 4, "near_means_within_angstrom": 0.35}, "Cu–C": {"least_angstrom": 2.02, "mean_angstrom": 2.07, "film_atoms": 12, "film_atoms_near_the_least": 12, "near_means_within_angstrom": 0.35}}, "in_the_top_angstrom_of_a_cell_of_the_bare_face": "4 C", "area_angstrom2": 89.5, "film_principal_strains": [-0.0227, -0.0425], "angle_as_laid_between_film_shortest_in_plane_bond_and_face_shortest_repeat_degrees": 29.5, "k_mesh": [5, 2, 1], "electron_barrier_with_HSE06_edges_eV": 3.97, "ceramic_HSE06_gap_on_its_mesh_eV": 5.34, "barrier_range_over_the_middle_atoms_eV": 0.19, "barrier_definition": "The bulk's HSE06 conduction edge, lined up on the electrostatic potential at the slab's middle atoms, less the slab's r²SCAN+rVV10 Fermi level. The range is the span of those atoms' line-ups. That span is between single sites of a thin, relaxed slab, and isn't the mean's error. In 173 test designs the innermost atoms alone moved the mean by at most about 0.25 eV.", "bulk_HSE06_and_r2SCAN_edges_seconds_on_16_CPUs": 7, "crystals": ["Cu₃Au is indexed in Pm-3m, with a = 3.716 Å, as DFT relaxed it. It started from the Crystallography Open Database's entry 9013496, which PET-MAD relaxed first."], "structure_relaxed_by_PET_MAD": {"cell_angstrom": [[5.032, 0.0, 0.0], [0.0, 17.79, 0.0], [0.0, 0.0, 26.913]], "elements": ["C", "C", "C", "C", "C", "C", "C", "C", "C", "C", "C", "C", "C", "C", "C", "C", "C", "C", "C", "C", "C", "C", "C", "C", "C", "C", "C", "C", "C", "C", "C", "C", "C", "C", "C", "C", "C", "C", "C", "C", "C", "C", "C", "C", "C", "C", "C", "C", "C", "C", "C", "C", "C", "C", "C", "C", "C", "C", "C", "C", "C", "C", "C", "C", "C", "C", "C", "C", "C", "C", "C", "C", "C", "C", "C", "C", "C", "C", "C", "C", "C", "C", "C", "C", "C", "C", "C", "C", "C", "C", "C", "C", "C", "C", "C", "C", "C", "C", "C", "C", "C", "C", "C", "C", "C", "C", "C", "C", "C", "C", "C", "C", "C", "C", "C", "C", "C", "C", "C", "C", "C", "C", "C", "C", "C", "C", "C", "C", "C", "C", "C", "C", "C", "C", "C", "C", "C", "C", "C", "C", "Cu", "Cu", "Cu", "Cu", "Cu", "Cu", "Cu", "Cu", "Cu", "Cu", "Cu", "Cu", "Au", "Au", "Au", "Au", "Cu", "Cu", "Cu", "Cu", "Cu", "Cu", "Cu", "Cu", "Cu", "Cu", "Cu", "Cu", "Au", "Au", "Au", "Au", "Cu", "Cu", "Cu", "Cu", "Cu", "Cu", "Cu", "Cu", "Cu", "Cu", "Cu", "Cu", "Au", "Au", "Au", "Au", "Cu", "Cu", "Cu", "Cu", "Cu", "Cu", "Cu", "Cu", "Cu", "Cu", "Cu", "Cu", "Au", "Au", "Au", "Au"], "positions_angstrom": [[3.774, 2.775, 5.503], [3.774, 6.333, 5.503], [3.774, 9.891, 5.503], [3.774, 13.449, 5.503], [3.774, 17.007, 5.503], [1.258, 2.775, 5.503], [1.258, 6.333, 5.503], [1.258, 9.891, 5.503], [1.258, 13.449, 5.503], [1.258, 17.007, 5.503], [2.516, 17.685, 5.5], [2.516, 3.453, 5.5], [2.516, 7.011, 5.5], [2.516, 10.569, 5.5], [2.516, 14.127, 5.5], [0.0, 17.685, 5.5], [0.0, 3.453, 5.5], [0.0, 7.011, 5.5], [0.0, 10.569, 5.5], [0.0, 14.127, 5.5], [0.0, 0.923, 6.558], [0.0, 4.481, 6.558], [0.0, 8.039, 6.558], [0.0, 11.598, 6.558], [0.0, 15.156, 6.558], [2.516, 0.923, 6.558], [2.516, 4.481, 6.558], [2.516, 8.039, 6.558], [2.516, 11.598, 6.558], [2.516, 15.156, 6.558], [3.774, 1.745, 6.558], [3.774, 5.303, 6.558], [3.774, 8.861, 6.558], [3.774, 12.419, 6.558], [3.774, 15.977, 6.558], [1.258, 1.745, 6.558], [1.258, 5.303, 6.558], [1.258, 8.861, 6.558], [1.258, 12.419, 6.558], [1.258, 15.977, 6.558], [3.774, 2.672, 7.852], [3.774, 6.23, 7.852], [3.774, 9.788, 7.852], [3.774, 13.346, 7.852], [3.774, 16.904, 7.852], [1.258, 2.672, 7.852], [1.258, 6.23, 7.852], [1.258, 9.788, 7.852], [1.258, 13.346, 7.852], [1.258, 16.904, 7.852], [2.516, 17.787, 7.852], [2.516, 3.555, 7.852], [2.516, 7.113, 7.852], [2.516, 10.671, 7.852], [2.516, 14.229, 7.852], [0.0, 17.787, 7.852], [0.0, 3.555, 7.852], [0.0, 7.113, 7.852], [0.0, 10.671, 7.852], [0.0, 14.229, 7.852], [0.0, 0.89, 9.108], [0.0, 4.448, 9.108], [0.0, 8.006, 9.108], [0.0, 11.564, 9.108], [0.0, 15.122, 9.108], [2.516, 0.89, 9.108], [2.516, 4.448, 9.108], [2.516, 8.006, 9.108], [2.516, 11.564, 9.108], [2.516, 15.122, 9.108], [1.258, 1.779, 9.108], [1.258, 5.337, 9.108], [1.258, 8.895, 9.108], [1.258, 12.453, 9.108], [1.258, 16.011, 9.108], [3.774, 1.779, 9.108], [3.774, 5.337, 9.108], [3.774, 8.895, 9.108], [3.774, 12.453, 9.108], [3.774, 16.011, 9.108], [3.781, 2.679, 10.357], [3.791, 6.216, 10.378], [3.776, 9.785, 10.373], [3.759, 13.354, 10.377], [3.761, 16.9, 10.367], [1.264, 2.679, 10.352], [1.275, 6.217, 10.381], [1.261, 9.785, 10.373], [1.242, 13.355, 10.375], [1.245, 16.898, 10.366], [2.509, 17.78, 10.352], [2.528, 3.561, 10.367], [2.53, 7.103, 10.375], [2.512, 10.674, 10.373], [2.498, 14.241, 10.379], [-0.008, 17.78, 10.356], [0.013, 3.56, 10.366], [0.014, 7.104, 10.377], [-0.004, 10.673, 10.372], [-0.018, 14.242, 10.379], [-0.006, 0.914, 11.587], [0.04, 4.45, 11.664], [0.024, 8.009, 11.646], [-0.021, 11.603, 11.646], [-0.04, 15.155, 11.666], [2.508, 0.915, 11.582], [2.555, 4.451, 11.664], [2.54, 8.008, 11.643], [2.496, 11.603, 11.647], [2.475, 15.152, 11.666], [1.265, 1.756, 11.58], [1.298, 5.308, 11.67], [1.275, 8.856, 11.646], [1.231, 12.451, 11.644], [1.218, 16.009, 11.659], [3.78, 1.757, 11.587], [3.813, 5.306, 11.664], [3.792, 8.856, 11.645], [3.748, 12.451, 11.646], [3.733, 16.01, 11.664], [3.83, 2.655, 12.825], [3.836, 6.265, 12.858], [3.778, 9.859, 12.787], [3.713, 13.397, 12.863], [3.713, 17.026, 12.819], [1.322, 2.652, 12.797], [1.316, 6.272, 12.876], [1.261, 9.854, 12.793], [1.194, 13.402, 12.841], [1.201, 17.012, 12.824], [2.454, 17.807, 12.801], [2.573, 3.44, 12.828], [2.578, 7.057, 12.843], [2.507, 10.607, 12.801], [2.456, 14.185, 12.866], [-0.055, 17.802, 12.823], [0.062, 3.436, 12.821], [0.059, 7.065, 12.866], [-0.008, 10.597, 12.787], [-0.064, 14.196, 12.862], [4.383, 1.346, 14.406], [2.102, 14.713, 14.798], [4.395, 10.243, 14.763], [1.628, 5.776, 14.841], [2.936, 3.576, 14.836], [0.825, 16.81, 14.8], [3.318, 12.49, 14.693], [0.408, 7.966, 14.695], [1.862, 1.322, 14.401], [4.636, 14.718, 14.819], [1.916, 10.274, 14.769], [4.141, 5.748, 14.788], [0.426, 3.599, 15.009], [3.337, 16.88, 15.016], [0.797, 12.481, 14.856], [2.932, 8.001, 14.846], [1.811, 2.804, 17.074], [4.455, 16.135, 17.138], [1.929, 11.677, 17.049], [4.342, 7.257, 17.03], [0.545, 5.042, 17.11], [3.111, 0.594, 17.083], [0.69, 13.909, 17.069], [3.144, 9.471, 17.019], [4.318, 2.783, 17.111], [1.917, 16.152, 17.084], [4.44, 11.686, 16.987], [1.831, 7.248, 17.078], [3.064, 5.029, 17.058], [0.601, 0.6, 16.874], [3.206, 13.905, 17.038], [0.623, 9.458, 16.979], [4.391, 4.26, 19.268], [1.875, 17.603, 19.268], [4.391, 13.155, 19.268], [1.875, 8.707, 19.268], [0.617, 2.036, 19.268], [3.133, 15.379, 19.268], [0.617, 10.931, 19.268], [3.133, 6.484, 19.268], [1.875, 4.26, 19.268], [4.391, 17.603, 19.268], [1.875, 13.155, 19.268], [4.391, 8.707, 19.268], [3.133, 2.036, 19.268], [0.617, 15.379, 19.268], [3.133, 10.931, 19.268], [0.617, 6.484, 19.268], [4.391, 1.295, 21.413], [1.875, 14.638, 21.413], [4.391, 10.19, 21.413], [1.875, 5.742, 21.413], [3.133, 3.519, 21.413], [0.617, 16.861, 21.413], [3.133, 12.414, 21.413], [0.617, 7.966, 21.413], [1.875, 1.295, 21.413], [4.391, 14.638, 21.413], [1.875, 10.19, 21.413], [4.391, 5.742, 21.413], [0.617, 3.519, 21.413], [3.133, 16.861, 21.413], [0.617, 12.414, 21.413], [3.133, 7.966, 21.413]]}, "structure_relaxed_by_DFT": {"cell_angstrom": [[5.032, 0.0, 0.0], [0.0, 17.79, 0.0], [0.0, 0.0, 26.913]], "elements": ["C", "C", "C", "C", "C", "C", "C", "C", "C", "C", "C", "C", "C", "C", "C", "C", "C", "C", "C", "C", "C", "C", "C", "C", "C", "C", "C", "C", "C", "C", "C", "C", "C", "C", "C", "C", "C", "C", "C", "C", "C", "C", "C", "C", "C", "C", "C", "C", "C", "C", "C", "C", "C", "C", "C", "C", "C", "C", "C", "C", "C", "C", "C", "C", "C", "C", "C", "C", "C", "C", "C", "C", "C", "C", "C", "C", "C", "C", "C", "C", "C", "C", "C", "C", "C", "C", "C", "C", "C", "C", "C", "C", "C", "C", "C", "C", "C", "C", "C", "C", "C", "C", "C", "C", "C", "C", "C", "C", "C", "C", "C", "C", "C", "C", "C", "C", "C", "C", "C", "C", "C", "C", "C", "C", "C", "C", "C", "C", "C", "C", "C", "C", "C", "C", "C", "C", "C", "C", "C", "C", "Cu", "Cu", "Cu", "Cu", "Cu", "Cu", "Cu", "Cu", "Cu", "Cu", "Cu", "Cu", "Au", "Au", "Au", "Au", "Cu", "Cu", "Cu", "Cu", "Cu", "Cu", "Cu", "Cu", "Cu", "Cu", "Cu", "Cu", "Au", "Au", "Au", "Au", "Cu", "Cu", "Cu", "Cu", "Cu", "Cu", "Cu", "Cu", "Cu", "Cu", "Cu", "Cu", "Au", "Au", "Au", "Au", "Cu", "Cu", "Cu", "Cu", "Cu", "Cu", "Cu", "Cu", "Cu", "Cu", "Cu", "Cu", "Au", "Au", "Au", "Au"], "positions_angstrom": [[3.774, 2.775, 5.503], [3.774, 6.333, 5.503], [3.774, 9.891, 5.503], [3.774, 13.449, 5.503], [3.774, 17.007, 5.503], [1.258, 2.775, 5.503], [1.258, 6.333, 5.503], [1.258, 9.891, 5.503], [1.258, 13.449, 5.503], [1.258, 17.007, 5.503], [2.516, 17.685, 5.5], [2.516, 3.453, 5.5], [2.516, 7.011, 5.5], [2.516, 10.569, 5.5], [2.516, 14.127, 5.5], [0.0, 17.685, 5.5], [0.0, 3.453, 5.5], [0.0, 7.011, 5.5], [0.0, 10.569, 5.5], [0.0, 14.127, 5.5], [0.0, 0.923, 6.558], [0.0, 4.481, 6.558], [0.0, 8.039, 6.558], [0.0, 11.598, 6.558], [0.0, 15.156, 6.558], [2.516, 0.923, 6.558], [2.516, 4.481, 6.558], [2.516, 8.039, 6.558], [2.516, 11.598, 6.558], [2.516, 15.156, 6.558], [3.774, 1.745, 6.558], [3.774, 5.303, 6.558], [3.774, 8.861, 6.558], [3.774, 12.419, 6.558], [3.774, 15.977, 6.558], [1.258, 1.745, 6.558], [1.258, 5.303, 6.558], [1.258, 8.861, 6.558], [1.258, 12.419, 6.558], [1.258, 15.977, 6.558], [3.774, 2.672, 7.852], [3.774, 6.23, 7.852], [3.774, 9.788, 7.852], [3.774, 13.346, 7.852], [3.774, 16.904, 7.852], [1.258, 2.672, 7.852], [1.258, 6.23, 7.852], [1.258, 9.788, 7.852], [1.258, 13.346, 7.852], [1.258, 16.904, 7.852], [2.516, 17.787, 7.852], [2.516, 3.555, 7.852], [2.516, 7.113, 7.852], [2.516, 10.671, 7.852], [2.516, 14.229, 7.852], [0.0, 17.787, 7.852], [0.0, 3.555, 7.852], [0.0, 7.113, 7.852], [0.0, 10.671, 7.852], [0.0, 14.229, 7.852], [0.0, 0.89, 9.108], [0.0, 4.448, 9.108], [0.0, 8.006, 9.108], [0.0, 11.564, 9.108], [0.0, 15.122, 9.108], [2.516, 0.89, 9.108], [2.516, 4.448, 9.108], [2.516, 8.006, 9.108], [2.516, 11.564, 9.108], [2.516, 15.122, 9.108], [1.258, 1.779, 9.108], [1.258, 5.337, 9.108], [1.258, 8.895, 9.108], [1.258, 12.453, 9.108], [1.258, 16.011, 9.108], [3.774, 1.779, 9.108], [3.774, 5.337, 9.108], [3.774, 8.895, 9.108], [3.774, 12.453, 9.108], [3.774, 16.011, 9.108], [3.781, 2.676, 10.357], [3.79, 6.218, 10.374], [3.777, 9.786, 10.373], [3.761, 13.352, 10.376], [3.761, 16.902, 10.364], [1.264, 2.676, 10.351], [1.274, 6.219, 10.378], [1.261, 9.785, 10.374], [1.244, 13.353, 10.374], [1.246, 16.901, 10.363], [2.51, 17.782, 10.351], [2.527, 3.557, 10.364], [2.53, 7.104, 10.374], [2.513, 10.672, 10.374], [2.5, 14.238, 10.377], [-0.007, 17.782, 10.356], [0.013, 3.556, 10.364], [0.013, 7.105, 10.375], [-0.003, 10.671, 10.373], [-0.017, 14.239, 10.375], [-0.005, 0.91, 11.589], [0.04, 4.446, 11.656], [0.024, 8.01, 11.638], [-0.017, 11.594, 11.643], [-0.039, 15.157, 11.652], [2.509, 0.912, 11.579], [2.554, 4.446, 11.653], [2.54, 8.012, 11.639], [2.498, 11.593, 11.645], [2.477, 15.153, 11.655], [1.264, 1.755, 11.577], [1.297, 5.305, 11.658], [1.276, 8.863, 11.643], [1.234, 12.444, 11.638], [1.22, 16.012, 11.649], [3.779, 1.758, 11.588], [3.813, 5.301, 11.652], [3.792, 8.861, 11.643], [3.752, 12.445, 11.64], [3.734, 16.012, 11.656], [3.826, 2.662, 12.819], [3.835, 6.259, 12.821], [3.78, 9.85, 12.786], [3.716, 13.402, 12.839], [3.713, 17.017, 12.802], [1.319, 2.651, 12.788], [1.315, 6.271, 12.841], [1.261, 9.836, 12.805], [1.198, 13.404, 12.82], [1.2, 16.998, 12.804], [2.455, 17.805, 12.789], [2.574, 3.454, 12.805], [2.578, 7.051, 12.825], [2.512, 10.617, 12.805], [2.458, 14.184, 12.833], [-0.051, 17.795, 12.814], [0.062, 3.441, 12.802], [0.059, 7.059, 12.841], [-0.005, 10.604, 12.784], [-0.061, 14.199, 12.822], [4.373, 1.344, 14.408], [2.023, 14.704, 14.764], [4.389, 10.245, 14.761], [1.718, 5.775, 14.797], [3.001, 3.577, 14.801], [0.76, 16.797, 14.769], [3.249, 12.442, 14.632], [0.51, 8.038, 14.612], [1.851, 1.316, 14.376], [4.555, 14.693, 14.775], [1.906, 10.258, 14.777], [4.242, 5.766, 14.752], [0.487, 3.592, 14.983], [3.28, 16.87, 14.986], [0.737, 12.459, 14.816], [3.022, 8.013, 14.815], [1.837, 2.813, 17.044], [4.432, 16.153, 17.095], [1.922, 11.692, 17.002], [4.386, 7.263, 16.973], [0.58, 5.057, 17.065], [3.112, 0.607, 17.032], [0.669, 13.92, 17.019], [3.157, 9.477, 16.998], [4.341, 2.797, 17.072], [1.893, 16.163, 17.054], [4.432, 11.698, 16.968], [1.869, 7.262, 17.026], [3.096, 5.042, 17.002], [0.602, 0.616, 16.814], [3.185, 13.916, 16.975], [0.636, 9.468, 16.957], [4.394, 4.269, 19.216], [1.878, 17.611, 19.216], [4.394, 13.164, 19.216], [1.878, 8.716, 19.216], [0.62, 2.045, 19.216], [3.136, 15.388, 19.216], [0.62, 10.94, 19.216], [3.136, 6.492, 19.216], [1.878, 4.269, 19.216], [4.394, 17.611, 19.216], [1.878, 13.164, 19.216], [4.394, 8.716, 19.216], [3.136, 2.045, 19.216], [0.62, 15.388, 19.216], [3.136, 10.94, 19.216], [0.62, 6.492, 19.216], [4.394, 1.304, 21.361], [1.878, 14.646, 21.361], [4.394, 10.199, 21.361], [1.878, 5.751, 21.361], [3.136, 3.527, 21.361], [0.62, 16.87, 21.361], [3.136, 12.422, 21.361], [0.62, 7.975, 21.361], [1.878, 1.304, 21.361], [4.394, 14.646, 21.361], [1.878, 10.199, 21.361], [4.394, 5.751, 21.361], [0.62, 3.527, 21.361], [3.136, 16.87, 21.361], [0.62, 12.422, 21.361], [3.136, 7.975, 21.361]]}, "notes_on_the_results": {"warnings": ["To fit the cell, the film's area is reduced by over 5%. The metal's surface energy is that strained film's. The comparison with measurements used unstrained ones, so it doesn't test this one.", "The work to part, the contact angle and any cap on the work of adhesion are the strained film's too. A thick film or a drop would shed the strain, and its values would need a less strained cell."]}, "run_times": ["search of a film's placings with PET-MAD (204 atoms): 134 s on 16 vCPUs (Intel Xeon).", "r²SCAN+rVV10 relaxation of a slab, 5 runs (64 to 204 atoms): 102 to 533 s each on 16 vCPUs (Intel Xeon).", "r²SCAN+rVV10 levels of a slab (204 atoms): 137 s on 16 vCPUs (AMD EPYC).", "r²SCAN+rVV10 relaxation of a metal's crystal and slab, 4 runs (32 atoms): 56 to 248 s each on 16 vCPUs (AMD EPYC, Intel Xeon)."]}